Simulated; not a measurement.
{"subject": "A step of wet etching: the Si–C bond of SiF₃–CH₂F, attacked in water by H₃O⁺ (hydrolysis), with 3 further water molecules", "context": "The cluster is a free molecule that stands for one site of a low-k film, as made or after a plasma, with no lattice to hold it. The etchant is met in acid baths. Clusters and etchants are crossed systematically, so this needn't be a workable etch, and one step's rate isn't a film's etch rate.", "cluster_smiles": "F[Si:1](F)(F)[CH2:2]F", "etchant_smiles": "[OH3+:3]", "numbered_atoms": "1 is the centre, 2 leaves it, and 3 or an atom like it attacks. Protons on N, O, S and halogens are free to move, so the names are of the starting forms.", "total_charge": 1, "method": {"search": "A learned potential (OrbMol-v2), with a correction for the solvent that we fitted to DFT, searched at random for the complexes, intermediates and saddles, with protons passing directly or by way of the other molecules. It kept only paths on which the named etchant breaks the named bond, though a water may bind the centre too, and which leave the cluster's other bonds whole. So an attack by another of the molecules, on another bond or on a capping group may be faster. Most of that search ran on a quicker network that we taught to copy the potential, which then refined the lowest. All structures are closed shells, so no path by way of radicals, or of the solid's own electrons and holes, was searched.", "structures_and_vibrations": "B3LYP-D4 in PySCF, in a C-PCM continuum of water with SMD's radii (but at least 2 Å for metals), then converged the lowest candidates, followed each saddle downhill to both its ends by relaxations in short steps, and gave the vibrations, by differences of its forces. Its basis is def2-SVP on H to F, and def2-TZVP on heavier atoms without the main groups' f functions, with diffuse functions on N, chalcogens and halogens. Every structure, vibration and energy here is from DFT or beyond. ", "energies": "Final energies are single points by PySCF, in the def2-TZVPD basis with density fitting, in SMD's continuum of water at 25 °C, with SMD18's radii for Br and I and at least 2 Å for each metal. Elements past Kr have def2's scalar-relativistic core potentials, and there is no other relativity, no spin–orbit coupling and no counterpoise correction. The second continuum is C-PCM, with 1.2 times the van der Waals radii (1.32 Å for H, and at least 2.4 Å for metals) and no surface tensions. The values in a vacuum are on the same structures. There most ions with two or more negative charges don't bind their last electrons, which only the basis holds in. CCSD(T) is a composite estimate of its basis limit in a vacuum, with ωB97M-V's solvation energy added: Hartree–Fock in quadruple zeta, MP2's correlation extrapolated from triple and quadruple zeta (both by PySCF), and Psi4's DLPNO-CCSD(T) less its local MP2 in triple zeta, with its normal cut-offs, but for a tight one on pairs and looser ones on triples. The bases are jun-cc-pV(n+d)Z for H, B to F and Al to Cl, cc-pwCVnZ for the d block, and aug-cc-pwCVnZ less its highest diffuse shell for the heavier p block, with core potentials from Cu on. The d block's outer cores and the heavier p block's d shells are correlated, and other cores are frozen. On 14 small reactions of ours, the local approximation was 0.014 eV (0.6% of their mean size) from canonical CCSD(T) on average, and at most 0.04 eV (3%), and bound every complex a little too weakly.", "charges_and_bond_orders": "Charges, Wiberg's bond orders (both in intrinsic atomic orbitals) and frontier levels are ωB97M-V's in SMD. Atoms are numbered by their lines in that point's own structure, and angles are in degrees.", "free_energies": "A free energy adds to each method's energy the zero-point and thermal terms of a rigid rotor and harmonic oscillator, with Grimme's free-rotor entropy for soft modes, at 1 mol/L. Each state is the lowest arrangement that was found for it, with no symmetry number or entropy of conformers, so values are for one bond. Changes of conformer and of hydrogen bonds, the moves of protons away from an intermediate's centre or within the reactants' and products' complexes, and a metal's uptake of water are all taken to be fast.", "barriers_and_rates": "The barrier is the largest rise in free energy along the path, from the separate reactants, their complex, or any intermediate that is reached before that rise's top. B3LYP-D4, with estimated thermal terms, judges which minima off the path are so reached. But where such a minimum seemed deep enough to raise the barrier, and its way in lay within about 30 kJ/mol of that top, ωB97M-V at 25 °C settles it for all methods. Every method's barrier is along the path that is lowest by ωB97M-V, which needn't be its own lowest. Rates are Eyring's, with no tunnelling or recrossing. The continuum is that of pure water at 25 °C at every temperature, which is a rough stand-in for a hot or concentrated bath, and its own entropy is counted in the energy. Bringing molecules together costs a gas's entropy here, so a barrier from the separate reactants probably grows too fast with temperature, by roughly 15 kJ/mol in 100 K, and these rates give no reliable activation energy."}, "known_errors": "These calculations missed their check against measurements, in every method. On 31 measured rates of molecules in water, ωB97M-V's barriers are 13 kJ/mol (17%) off on average, which is over a hundredfold in rate. It orders 49 of 53 clearly different pairs of molecules' rates rightly, but its differences are about as far off as the measured ones are large. Against 19 etch rates of Si, Ge and their compounds, each taken as one site's barrier, it's 27 kJ/mol (30%) off, and orders only 16 of 21 clear pairs rightly, so it doesn't predict selectivities. Its 22 activation energies are 30 kJ/mol (51%) too low on average. No molecule tested an oxidation, fluoride's attack on Si, or any bond of Si or Ge but Si–O, and nothing tested HfO₂, ZrO₂, a low-k film or any III–V compound but AlN. H₃O⁺ has to stay beside the bond, and one of its own few waters attacks, so its barrier is probably higher than in a bath. Water's own path also runs in such a bath, so a barrier above water's doesn't mean that this etchant slows the step. In our own tests, three new searches in place of the one, with an earlier and less thorough way of following them up, moved 102 barriers by 4 kJ/mol (6%) on average, 13 of them by over 10, and by at most 26. Converging and vibrating the structures again in a triple-zeta basis on every atom moved 21 smaller cases' barriers by 1.2 kJ/mol (1.4%) on average, and by at most 4. The forces leave out the grid's response. Adding it, on a finer grid, moved 34 structures' free energies by 0.3 kJ/mol on average (0.4% of a typical barrier), and by at most 3.", "separate_reactants": {"about": "The zero of every level is the cluster alone at 1 mol/L, and the etchant together with its waters at 1 mol/L, each in the continuum.", "cluster": {"centre": "Si3", "centre's_charge": 2.04, "centre's_neighbours": [{"atoms": "Si3–C2", "group": "CH₂(F), which leaves", "length_ang": 1.857, "bond_order": 0.8, "charge": -0.39}, {"atoms": "Si3–F4", "group": "F", "length_ang": 1.59, "bond_order": 0.67, "charge": -0.57, "hydrogen_bonds_accepted": 0, "angle_from_the_leaving_atom": 112}, {"atoms": "Si3–F5", "group": "F", "length_ang": 1.589, "bond_order": 0.66, "charge": -0.57, "hydrogen_bonds_accepted": 0, "angle_from_the_leaving_atom": 111}, {"atoms": "Si3–F6", "group": "F", "length_ang": 1.59, "bond_order": 0.67, "charge": -0.57, "hydrogen_bonds_accepted": 0, "angle_from_the_leaving_atom": 112}], "highest_filled_eV": -11.935, "lowest_empty_eV": 0.818}, "etchant_with_its_waters": {"molecules": "H₃O⁺ + 3 H₂O", "highest_filled_eV": -12.24, "imaginary_modes_counted_as_real_per_cm": ["30i"]}}, "mechanism": "associative: the centre takes a new group, and the bond breaks afterwards", "lowest_path_found": [{"point": "the reactants' complex", "molecules": "SiCH₂F₄ + H₃O⁺ + 3 H₂O", "free_energy_at_25_C_kJ_per_mol": {"ωB97M-V": 35.3, "PBE0-D3(BJ)": 37.0, "r²SCAN-D4": 33.5, "LC-ωPBE-D3(BJ)": 39.3, "CCSD(T)": 37.5, "ωB97M-V in C-PCM": 40.0}, "energy_without_thermal_terms_by_ωB97M-V_kJ_per_mol": -21.3, "centre": "Si2", "centre's_charge": 2.01, "centre's_neighbours": [{"atoms": "Si2–C5", "group": "CH₂(F), which leaves", "length_ang": 1.862, "bond_order": 0.79, "charge": -0.39}, {"atoms": "Si2–F1", "group": "F", "length_ang": 1.598, "bond_order": 0.66, "charge": -0.57, "hydrogen_bonds_accepted": 0, "angle_from_the_leaving_atom": 108}, {"atoms": "Si2–F3", "group": "F", "length_ang": 1.589, "bond_order": 0.67, "charge": -0.56, "hydrogen_bonds_accepted": 0, "angle_from_the_leaving_atom": 115}, {"atoms": "Si2–F4", "group": "F", "length_ang": 1.588, "bond_order": 0.66, "charge": -0.56, "hydrogen_bonds_accepted": 0, "angle_from_the_leaving_atom": 113}], "imaginary_modes_counted_as_real_per_cm": ["44i"]}, {"point": "saddle 1", "what": "Between the two ends of its descents, Si2–O10 forms and H15 moves from O7 to O8.", "unstable_mode_per_cm": "469i", "that_mode_mostly_changes": ["O8–H15", "O7–H15"], "free_energy_at_25_C_kJ_per_mol": {"ωB97M-V": 38.9, "PBE0-D3(BJ)": 39.7, "r²SCAN-D4": 32.3, "LC-ωPBE-D3(BJ)": 42.6, "CCSD(T)": 46.7, "ωB97M-V in C-PCM": 48.1}, "energy_without_thermal_terms_by_ωB97M-V_kJ_per_mol": -19.8, "note": "By ωB97M-V, with the thermal terms, it lies under a neighbouring minimum, and so is no barrier from that side.", "centre": "Si2", "centre's_charge": 1.97, "centre's_neighbours": [{"atoms": "Si2–C5", "group": "CH₂(F), which leaves", "length_ang": 1.87, "bond_order": 0.79, "charge": -0.38}, {"atoms": "Si2–F1", "group": "F", "length_ang": 1.599, "bond_order": 0.65, "charge": -0.57, "hydrogen_bonds_accepted": 0, "angle_from_the_leaving_atom": 118}, {"atoms": "Si2–F3", "group": "F", "length_ang": 1.615, "bond_order": 0.62, "charge": -0.59, "hydrogen_bonds_accepted": 0, "angle_from_the_leaving_atom": 105}, {"atoms": "Si2–F4", "group": "F", "length_ang": 1.599, "bond_order": 0.65, "charge": -0.57, "hydrogen_bonds_accepted": 0, "angle_from_the_leaving_atom": 118}, {"atoms": "Si2–O10", "group": "OH₂", "length_ang": 2.428, "bond_order": 0.15, "charge": -0.7, "hydrogen_bonds_accepted": 1, "angle_from_the_leaving_atom": 78}], "other_changing_bonds": [{"atoms": "O7–H15", "length_ang": 1.206, "bond_order": 0.42}, {"atoms": "O8–H15", "length_ang": 1.214, "bond_order": 0.41}], "other_imaginary_modes_counted_as_real_per_cm": ["5i"]}, {"point": "intermediate 1", "what": "an adduct", "molecules": "SiCH₄OF₄ + H₃O⁺ + 2 H₂O", "free_energy_at_25_C_kJ_per_mol": {"ωB97M-V": 42.2, "PBE0-D3(BJ)": 45.5, "r²SCAN-D4": 39.5, "LC-ωPBE-D3(BJ)": 44.8, "CCSD(T)": 48.8, "ωB97M-V in C-PCM": 60.9}, "energy_without_thermal_terms_by_ωB97M-V_kJ_per_mol": -31.6, "centre": "Si2", "centre's_charge": 1.94, "centre's_neighbours": [{"atoms": "Si2–C5", "group": "CH₂(F), which leaves", "length_ang": 1.884, "bond_order": 0.75, "charge": -0.39}, {"atoms": "Si2–F1", "group": "F", "length_ang": 1.672, "bond_order": 0.54, "charge": -0.63, "hydrogen_bonds_accepted": 0, "angle_from_the_leaving_atom": 91}, {"atoms": "Si2–F3", "group": "F", "length_ang": 1.627, "bond_order": 0.61, "charge": -0.59, "hydrogen_bonds_accepted": 0, "angle_from_the_leaving_atom": 121}, {"atoms": "Si2–F4", "group": "F", "length_ang": 1.627, "bond_order": 0.61, "charge": -0.59, "hydrogen_bonds_accepted": 0, "angle_from_the_leaving_atom": 121}, {"atoms": "Si2–O10", "group": "OH₂", "length_ang": 1.903, "bond_order": 0.39, "charge": -0.7, "hydrogen_bonds_accepted": 0, "angle_from_the_leaving_atom": 94}]}, {"point": "saddle 2", "what": "Between the two ends of its descents, H14 moves from O10 to O7 and H18 moves from O9 to O8.", "unstable_mode_per_cm": "74i", "that_mode_mostly_changes": ["O7–H14", "O10–H14"], "free_energy_at_25_C_kJ_per_mol": {"ωB97M-V": 52.3, "PBE0-D3(BJ)": 51.8, "r²SCAN-D4": 42.1, "LC-ωPBE-D3(BJ)": 51.1, "CCSD(T)": 64.3, "ωB97M-V in C-PCM": 75.8}, "energy_without_thermal_terms_by_ωB97M-V_kJ_per_mol": -9.3, "centre": "Si2", "centre's_charge": 1.92, "centre's_neighbours": [{"atoms": "Si2–C5", "group": "CH₂(F), which leaves", "length_ang": 1.883, "bond_order": 0.76, "charge": -0.38}, {"atoms": "Si2–F1", "group": "F", "length_ang": 1.735, "bond_order": 0.45, "charge": -0.6, "hydrogen_bonds_accepted": 1, "angle_from_the_leaving_atom": 88}, {"atoms": "Si2–F3", "group": "F", "length_ang": 1.673, "bond_order": 0.54, "charge": -0.63, "hydrogen_bonds_accepted": 0, "angle_from_the_leaving_atom": 97}, {"atoms": "Si2–F4", "group": "F", "length_ang": 1.642, "bond_order": 0.6, "charge": -0.58, "hydrogen_bonds_accepted": 1, "angle_from_the_leaving_atom": 120}, {"atoms": "Si2–O10", "group": "OH₂", "length_ang": 1.727, "bond_order": 0.58, "charge": -0.73, "hydrogen_bonds_accepted": 0, "angle_from_the_leaving_atom": 124}], "other_changing_bonds": [{"atoms": "O7–H14", "length_ang": 1.266, "bond_order": 0.36}, {"atoms": "O8–H18", "length_ang": 1.352, "bond_order": 0.3}, {"atoms": "O9–H18", "length_ang": 1.102, "bond_order": 0.53}, {"atoms": "O10–H14", "length_ang": 1.151, "bond_order": 0.46}]}, {"point": "intermediate 2", "what": "an adduct", "molecules": "SiCH₃OF₄⁻ + 2 H₃O⁺ + H₂O", "free_energy_at_25_C_kJ_per_mol": {"ωB97M-V": 50.4, "PBE0-D3(BJ)": 51.5, "r²SCAN-D4": 43.6, "LC-ωPBE-D3(BJ)": 51.1, "CCSD(T)": 60.6, "ωB97M-V in C-PCM": 72.0}, "energy_without_thermal_terms_by_ωB97M-V_kJ_per_mol": -22.0, "centre": "Si2", "centre's_charge": 1.92, "centre's_neighbours": [{"atoms": "Si2–C5", "group": "CH₂(F), which leaves", "length_ang": 1.89, "bond_order": 0.74, "charge": -0.39}, {"atoms": "Si2–F1", "group": "F", "length_ang": 1.634, "bond_order": 0.61, "charge": -0.6, "hydrogen_bonds_accepted": 0, "angle_from_the_leaving_atom": 120}, {"atoms": "Si2–F3", "group": "F", "length_ang": 1.749, "bond_order": 0.44, "charge": -0.59, "hydrogen_bonds_accepted": 1, "angle_from_the_leaving_atom": 93}, {"atoms": "Si2–F4", "group": "F", "length_ang": 1.698, "bond_order": 0.5, "charge": -0.64, "hydrogen_bonds_accepted": 0, "angle_from_the_leaving_atom": 89}, {"atoms": "Si2–O10", "group": "OH", "length_ang": 1.691, "bond_order": 0.65, "charge": -0.82, "hydrogen_bonds_accepted": 1, "angle_from_the_leaving_atom": 123}]}, {"point": "saddle 3", "what": "Between the two ends of its descents, Si2–O7 forms, Si2–C5 breaks and H14 moves from O7 to C5.", "unstable_mode_per_cm": "1207i", "that_mode_mostly_changes": ["O7–H14", "C5–H14"], "free_energy_at_25_C_kJ_per_mol": {"ωB97M-V": 169.9, "PBE0-D3(BJ)": 164.2, "r²SCAN-D4": 147.5, "LC-ωPBE-D3(BJ)": 169.4, "CCSD(T)": 184.7, "ωB97M-V in C-PCM": 187.0}, "energy_without_thermal_terms_by_ωB97M-V_kJ_per_mol": 103.1, "centre": "Si2", "centre's_charge": 2.0, "centre's_neighbours": [{"atoms": "Si2–C5", "group": "CH₃(F), which leaves", "length_ang": 2.106, "bond_order": 0.39, "charge": -0.33}, {"atoms": "Si2–F1", "group": "F", "length_ang": 1.646, "bond_order": 0.56, "charge": -0.61, "hydrogen_bonds_accepted": 0, "angle_from_the_leaving_atom": 85}, {"atoms": "Si2–F3", "group": "F", "length_ang": 1.619, "bond_order": 0.62, "charge": -0.58, "hydrogen_bonds_accepted": 0, "angle_from_the_leaving_atom": 111}, {"atoms": "Si2–F4", "group": "F", "length_ang": 1.661, "bond_order": 0.54, "charge": -0.61, "hydrogen_bonds_accepted": 0, "angle_from_the_leaving_atom": 82}, {"atoms": "Si2–O7", "group": "OH₂", "length_ang": 3.029, "bond_order": 0, "charge": -0.67, "hydrogen_bonds_accepted": 1, "angle_from_the_leaving_atom": 58}, {"atoms": "Si2–O9", "group": "OH", "length_ang": 1.666, "bond_order": 0.69, "charge": -0.83, "hydrogen_bonds_accepted": 1, "angle_from_the_leaving_atom": 134}], "other_changing_bonds": [{"atoms": "C5–H14", "length_ang": 1.339, "bond_order": 0.47}, {"atoms": "O7–H14", "length_ang": 1.32, "bond_order": 0.31}]}, {"point": "the products' complex", "molecules": "SiHOF₃ + CH₃F + H₃O⁺ + 2 H₂O", "energy_without_thermal_terms_by_ωB97M-V_kJ_per_mol": -127.3, "centre": "Si2", "centre's_charge": 2.14, "centre's_neighbours": [{"atoms": "Si2–C5", "group": "CH₃(F), which leaves", "length_ang": 4.168, "bond_order": 0, "charge": -0.11}, {"atoms": "Si2–F1", "group": "F", "length_ang": 1.594, "bond_order": 0.64, "charge": -0.56, "hydrogen_bonds_accepted": 1}, {"atoms": "Si2–F3", "group": "F", "length_ang": 1.587, "bond_order": 0.66, "charge": -0.57, "hydrogen_bonds_accepted": 0}, {"atoms": "Si2–F4", "group": "F", "length_ang": 1.585, "bond_order": 0.66, "charge": -0.57, "hydrogen_bonds_accepted": 0}, {"atoms": "Si2–O7", "group": "OH", "length_ang": 1.582, "bond_order": 0.86, "charge": -0.92, "hydrogen_bonds_accepted": 0}], "imaginary_modes_counted_as_real_per_cm": ["44i"]}], "barrier": {"range_over_the_methods_kJ_per_mol": 39.5, "that_range_as_percent_of_ωB97M-V's_barrier": 23, "by_ωB97M-V_it_runs": "from the separate reactants to saddle 3", "its_parts_by_ωB97M-V_kJ_per_mol": {"energy_in_a_vacuum": 174.9, "the_continuum": -71.8, "zero_point_energy": 5.3, "thermal_enthalpy": -7.2, "minus_T_times_entropy": 68.7}, "the_same_rise_by_the_structures'_B3LYP-D4_kJ_per_mol": 177.3}, "rates": [{"celsius": 25, "barrier_by_ωB97M-V_kJ_per_mol": 169.9, "log10_of_the_rate_per_second_with_1_mol_per_L_of_etchant": {"ωB97M-V": -17.0, "PBE0-D3(BJ)": -16.0, "r²SCAN-D4": -13.1, "LC-ωPBE-D3(BJ)": -16.9, "CCSD(T)": -19.6, "ωB97M-V in C-PCM": -20.0}, "log10_of_the_dilute_rate_constant_from_the_separate_reactants_by_ωB97M-V_L_per_mol_s": -17.0}, {"celsius": 80, "barrier_by_ωB97M-V_kJ_per_mol": 182.0, "log10_of_the_rate_per_second_with_1_mol_per_L_of_etchant": {"ωB97M-V": -14.0, "PBE0-D3(BJ)": -13.2, "r²SCAN-D4": -10.7, "LC-ωPBE-D3(BJ)": -14.0, "CCSD(T)": -16.2, "ωB97M-V in C-PCM": -16.6}}, {"celsius": 160, "barrier_by_ωB97M-V_kJ_per_mol": 199.4, "log10_of_the_rate_per_second_with_1_mol_per_L_of_etchant": {"ωB97M-V": -11.1, "PBE0-D3(BJ)": -10.4, "r²SCAN-D4": -8.4, "LC-ωPBE-D3(BJ)": -11.0, "CCSD(T)": -12.9, "ωB97M-V in C-PCM": -13.2}}], "net_reaction": {"about": "That bond's reaction with the neutral reagent, between separate molecules in the continuum with no explicit water, each at 1 mol/L but for water, which is pure. Against eight measured equilibria, ωB97M-V's net reactions are 28 kJ/mol (109%) too favourable for the four in which HF replaces a borate's OH, and 6 (47%) off on average for the rest.", "smiles": "FC[Si](F)(F)F + O >> CF + O[Si](F)(F)F", "free_energy_at_25_C_kJ_per_mol": {"ωB97M-V": -121.6, "PBE0-D3(BJ)": -117.1, "r²SCAN-D4": -125.6, "LC-ωPBE-D3(BJ)": -118.1, "CCSD(T)": -125.6, "ωB97M-V in C-PCM": -129.6}, "energy_without_thermal_terms_by_ωB97M-V_kJ_per_mol": -111.0}, "other_saddles_or_held_points": {"about": "These are the structures' own B3LYP-D4 energies, with no thermal terms, above the reactants' complex. None is on the paths above.", "list": [{"between": ["intermediate 1", "an adduct"], "is_a_saddle": true, "energy_kJ_per_mol": 28.7, "changing_bonds_ang": ["Si–O 2.44"]}, {"between": ["the products' complex", "an adduct"], "is_a_saddle": true, "energy_kJ_per_mol": 151.8, "changing_bonds_ang": ["Si–C 2.20", "C–H 1.35", "O–H 1.30", "O–H 1.56"]}]}, "starts_in_the_search": 9376, "series": ["SiF₃ bound to an organic group, in which what changes is the group that leaves", "SiF₃–CH₂F with each etchant"], "structures_ang": {"the separate cluster": ["F 0.426 1.762 -0.706", "C 0.438 0.824 0.346", "Si -0.369 -0.744 -0.235", "F 0.369 -1.373 -1.496", "F -0.365 -1.844 0.913", "F -1.881 -0.520 -0.672", "H 1.484 0.644 0.645", "H -0.102 1.252 1.206"], "the reactants' complex": ["F -1.880 -1.786 2.507", "Si -1.450 -1.435 1.009", "F 0.135 -1.344 1.070", "F -1.880 -2.697 0.145", "C -2.318 0.132 0.501", "F -2.068 1.119 1.490", "O 1.363 0.798 -1.065", "O 3.315 -0.538 -0.049", "O -0.399 -0.989 -1.725", "O 0.438 2.356 0.753", "H -1.971 0.523 -0.464", "H -3.406 -0.030 0.455", "H 0.962 1.413 -0.348", "H 2.145 0.287 -0.648", "H 0.663 0.115 -1.348", "H 4.186 -0.154 -0.238", "H 3.268 -0.590 0.920", "H -1.006 -0.720 -2.433", "H 0.030 -1.797 -2.052", "H -0.433 2.073 1.087", "H 0.307 3.262 0.431"], "saddle 1": ["F -1.620 2.233 -0.082", "Si -0.067 2.098 0.273", "F 0.149 3.427 1.164", "F 0.180 0.965 1.376", "C 1.170 2.247 -1.121", "F 1.901 3.450 -1.031", "O -2.275 -1.271 0.449", "O -0.547 -2.646 1.425", "O 1.403 -1.774 -0.180", "O -0.460 0.050 -0.971", "H 1.886 1.412 -1.091", "H 0.660 2.232 -2.096", "H -2.701 -0.685 1.098", "H 2.177 -1.359 0.238", "H -1.452 -1.959 0.999", "H 0.264 -2.375 0.903", "H -0.371 -2.421 2.355", "H 0.266 -0.611 -0.835", "H 1.765 -2.436 -0.792", "H -1.723 -0.688 -0.152", "H -0.606 0.110 -1.929"], "intermediate 1": ["F 3.032 -1.799 -1.663", "Si 1.512 -1.245 -1.243", "F 1.267 -0.594 -2.714", "F 0.963 -2.750 -0.959", "C 2.224 -0.205 0.157", "F 1.291 0.544 0.907", "O -1.004 1.878 -0.976", "O -1.452 -1.093 1.492", "O -2.036 1.400 1.324", "O -0.284 -0.714 -0.907", "H 2.959 0.504 -0.259", "H 2.759 -0.864 0.859", "H -1.628 1.673 0.421", "H -0.272 2.517 -0.986", "H -1.632 2.177 -1.656", "H -2.216 -1.691 1.553", "H -0.690 -0.972 -0.035", "H -1.817 0.406 1.475", "H -1.608 1.923 2.028", "H -0.857 -1.341 2.220", "H -0.512 0.245 -1.039"], "saddle 2": ["F 0.998 -0.545 -0.040", "Si -0.104 -0.663 1.295", "F -1.289 -0.739 2.473", "F 0.299 0.867 1.735", "C 0.912 -2.125 1.911", "F 0.457 -2.694 3.120", "O -1.251 -0.604 -2.310", "O 0.041 3.044 -0.085", "O 0.931 1.438 -1.707", "O -1.344 -0.771 0.098", "H 0.917 -2.924 1.151", "H 1.957 -1.812 2.066", "H -0.881 -1.410 -2.714", "H -1.266 -0.707 -1.049", "H -0.651 0.123 -2.563", "H -0.881 3.288 -0.273", "H 0.014 2.509 0.733", "H 0.530 2.208 -1.029", "H 1.094 0.636 -1.133", "H 1.785 1.729 -2.077", "H -2.267 -0.848 0.397"], "intermediate 2": ["F -0.809 3.167 0.724", "Si -1.038 1.552 0.819", "F 0.002 1.375 -0.576", "F -1.985 1.729 2.217", "C -2.521 0.761 -0.047", "F -2.316 0.362 -1.394", "O 1.743 -2.208 -0.748", "O 0.277 -0.607 -2.108", "O 2.284 -0.359 1.042", "O 0.119 0.669 1.679", "H -2.840 -0.136 0.508", "H -3.366 1.468 -0.049", "H 1.284 -2.981 -0.375", "H 0.170 0.199 -1.501", "H 2.511 -2.561 -1.232", "H -0.619 -0.969 -2.252", "H 0.838 -1.308 -1.607", "H 2.121 -1.092 0.364", "H 2.862 0.307 0.626", "H 1.356 0.100 1.287", "H -0.072 0.530 2.621"], "saddle 3": ["F -1.033 -1.137 0.905", "Si -0.173 -1.727 -0.368", "F -0.672 -3.253 -0.156", "F 0.518 -2.043 -1.846", "C -1.529 -0.636 -1.553", "F -2.537 0.090 -0.924", "O 0.392 1.126 -1.212", "O 1.551 0.366 2.214", "O 1.274 -1.347 0.365", "O 0.135 2.258 1.234", "H -1.896 -1.676 -1.672", "H -1.435 -0.303 -2.602", "H 0.262 1.624 -0.360", "H -0.445 0.109 -1.299", "H 0.184 1.746 -1.933", "H 1.192 0.033 3.057", "H 0.973 1.159 1.905", "H 2.082 -1.463 -0.162", "H 1.451 -0.374 1.498", "H -0.783 2.293 1.556", "H 0.492 3.155 1.354"], "the products' complex": ["F -0.436 0.224 -2.054", "Si -1.259 -1.081 -1.655", "F -2.319 -0.607 -0.574", "F -2.065 -1.499 -2.953", "C -1.431 2.427 0.590", "F -1.146 1.455 1.589", "O -0.353 -2.290 -1.187", "O 2.210 0.831 -0.868", "O 1.215 0.178 1.348", "O 0.852 -2.396 1.160", "H -0.699 2.298 -0.218", "H -1.340 3.416 1.056", "H 2.589 1.725 -0.867", "H 1.499 0.852 -1.532", "H 0.101 -2.356 -0.296", "H 1.068 -0.826 1.324", "H -2.452 2.243 0.234", "H 1.621 0.473 0.428", "H 0.337 0.617 1.457", "H 1.690 -2.891 1.149", "H 0.318 -2.796 1.868"]}, "run_times": ["search by a learned potential (OrbMol-v2) plus a model of solvation, 2 runs (13 to 21 atoms): 310 to 1,733 s each on 16 vCPUs (AMD EPYC, Intel Xeon).", "convergence of saddles, with the descents to their ends, by B3LYP-D4 in C-PCM water, in PySCF, 8 runs (21 atoms): 297 to 769 s each on 8 vCPUs (AMD EPYC, Intel Xeon).", "relaxation of the lowest candidates by B3LYP-D4 in C-PCM water, in PySCF, 4 runs (21 atoms): 257 to 416 s each on 8 vCPUs (AMD EPYC, Intel Xeon).", "vibrations by B3LYP-D4 in C-PCM water, in PySCF, 7 runs (21 atoms): 276 to 455 s each on 16 vCPUs (AMD EPYC).", "def2-TZVPD single points in PySCF, in four functionals in SMD water, and in ωB97M-V also in C-PCM and a vacuum, 17 runs (3 to 21 atoms): 18 to 787 s each on 4 vCPUs (AMD EPYC, Intel Xeon).", "search by a learned potential (OrbMol-v2) plus a model of solvation, 4 runs (3 to 8 atoms): 10 to 93 s each on 4 vCPUs (AMD EPYC).", "relaxation of the lowest candidates by B3LYP-D4 in C-PCM water, in PySCF, 5 runs (3 to 13 atoms): 16 to 107 s each on 4 vCPUs (AMD EPYC, Intel Xeon).", "vibrations by B3LYP-D4 in C-PCM water, in PySCF, 5 runs (3 to 13 atoms): 7 to 149 s each on 4 vCPUs (AMD EPYC, Intel Xeon)."]}